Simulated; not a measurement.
{"formula": "CoP3", "space_group": "Im-3", "property": "the elastic constants, and the bulk, shear and Young's moduli", "method": {"name": "small strains, starting from the crystal as relaxed in LDA", "program": "our DFT code", "run_in": "LDA", "as_run": ["Our DFT code strained the relaxed crystal, in LDA."], "in_general": "The cell is strained slightly along each independent direction, its atoms are relaxed, and the elastic constants are read from the stresses, in the ground state's own method and magnetic order. The moduli are Hill's means for a dense polycrystal at 0 K. They say how a perfect crystal gives at first, and nothing of when it yields or breaks. Our DFT code, VASP or ABINIT gives the forces and stresses, and our own scripts fit the constants to them. Outside our DFT code they also relax the atoms, and they correct VASP's stress for its cutoff."}, "notes": ["Our DFT code strained the relaxed crystal, in LDA."], "structure": {"cell": {"a": 7.593}, "sites": [["Co", "8c", 0.25, 0.25, 0.25], ["P", "24g", 0, 0.1474, 0.3467]], "relaxed_in": "LDA", "starting_structure": "a measured one from the Crystallography Open Database"}, "values": {"bulk_modulus_in_GPa": 175, "shear_modulus_in_GPa": 128, "Young's_modulus_in_GPa": 309}, "notes_on_the_results": {"notes": ["Elastic constants in GPa (atoms relaxed under strains of about 2%): C₁₁ = 361, C₁₂ = 81.8, C₄₄ = 121.", "A polycrystal, by Hill's mean: bulk modulus 175 GPa, shear modulus 128 GPa, Young's modulus 309 GPa, Poisson's ratio 0.21."]}, "run_times": {"this_calculation": ["Our DFT code, LDA relaxation in a fixed cell for the elastic constants, 2 runs (16 atoms, 11×11×11 k-mesh, 5 steps): 60 to 79 s each on 16 vCPUs (AMD EPYC)."]}}